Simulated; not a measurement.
{"material": "amorphous Zr₇₆Al₂₄ oxide", "family": "amorphous high-κ oxides", "design": {"base": "Zr", "second": "Al", "second_percent": 24, "third": null, "third_percent": 0, "fourth": null, "fourth_percent": 0, "nitrogen": 0}, "nominal_atomic_percent": {"Al": 8.33, "O": 65.28, "Zr": 26.39}, "method": "One cell of this glass, which learned potentials quenched from the melt and DFT then relaxed. One cell's values scatter about the glass's. Springs kept the hot anions from pairing. So fast a quench leaves more disorder than a real glass has, and the composition may really crystallise or unmix. VASP then calculated the cells in r²SCAN+rVV10 at one k-point, without spin. A cell counts as relaxed if no force is over 0.15 eV/Å. A learned potential proposes how the ions follow a strain or a field, and directions in which it slides are pinned. That can leave one cell's modulus a fifth too high. The moduli are Voigt's averages, an upper bound. Neighbours are counted within 1.32 times the cation's usual distance to its three nearest anions, and their means are over the cations. The mean bond length averages each kind of bond's median. The formation energy is from the elements' crystals and molecules, whose runs had their own cutoff and k-meshes, with no correction. The electrons' responses are plain r²SCAN's. The spectrum is of independent electrons on a finer mesh, with the empty bands raised by HSE06's shift. Tauc's line is fitted where α is 30,000 to 200,000 per cm, and no gap is given where it ends well below the cells' lowest transitions. The index is at 633 nm, from ε∞ in a finite field, with that spectrum's dispersion.", "check_against_measurements": {"summary": "Against measurements on dense films and bulk glasses of oxides and oxynitrides, this method's mean error, and its root-mean-square error in a change, were: density 1% low and 5% (45 cases); Young's modulus 18% low and 21% (29 cases); index 1% high and 3% (34 cases); dielectric constant κ 3% low and 37% (76 cases); Tauc gap 13% low and 23% (31 cases, and 1 with no value). Over amorphous materials of all sorts, they were 1% high and 2% for 50 bond lengths, and 1% high and 13% for 53 coordination numbers. No formation energy or thermal conductivity was compared.", "properties": {"density": {"bar": "met", "least_change_taken_as_resolved": "12%"}, "Young's modulus": {"bar": "missed, with an error in a change of 21% (23% among films), against a bar of 11% and 64% for predicting no change", "least_change_taken_as_resolved": "26%"}, "refractive index": {"bar": "missed, with an error in a change of 4.1% among films, against a bar of 3.5% and 19% for predicting no change", "least_change_taken_as_resolved": "7%"}, "dielectric constant κ": {"bar": "missed, with an error in a change of 37% (45% among films), against a bar of 15% and 90% for predicting no change", "least_change_taken_as_resolved": "57%"}, "Tauc gap": {"bar": "missed, with an error in a change of 23%, against a bar of 9% and 39% for predicting no change", "least_change_taken_as_resolved": "26%"}, "mean bond length": {"bar": "missed, with an error in a change of 2.7% among films, against a bar of 2% and 22% for predicting no change", "least_change_taken_as_resolved": "4%"}, "mean coordination number": {"bar": "missed, with an error in a change of 13% (15% among films), against a bar of 10% and 69% for predicting no change", "least_change_taken_as_resolved": "17%"}}}, "known_limit": "In the comparison with measurements, five of nine films with much La or Zr had a calculated κ of 1.6 to 1.8 times the measured one, though two of LaLuO₃ had a third too little. So a rise in κ that comes from adding either may not be real.", "atoms_in_the_cell": {"Al": 8, "O": 64, "Zr": 26}, "density_g_per_cm3": 5.012, "youngs_modulus_gpa": 133.11, "mean_coordination": 6.0, "mean_bond_length_angstrom": 2.079, "formation_energy_ev_per_atom": -3.549, "bulk_modulus_gpa": 90.9, "shear_modulus_gpa": 52.992, "failures": [], "structure_from_the_learned_potential": {"cubic_cell_side_angstrom": 10.596, "positions_angstrom": {"Al": [[7.047, 4.996, 1.482], [2.5, 9.389, 7.879], [8.541, 1.758, 1.79], [0.812, 6.856, 8.346], [10.556, 5.517, 5.744], [8.753, 9.98, 10.41], [7.403, 1.38, 9.271], [7.593, 3.237, 4.014]], "O": [[0.067, 2.993, 9.608], [9.744, 10.326, 5.569], [9.815, 7.639, 8.229], [9.473, 5.221, 9.861], [3.264, 4.957, 3.366], [7.533, 2.774, 8.206], [5.735, 1.15, 8.873], [2.715, 4.561, 6.184], [5.21, 7.888, 6.887], [2.124, 5.395, 1.114], [4.862, 5.782, 5.455], [7.822, 8.451, 10.137], [0.413, 5.081, 4.106], [7.876, 10.391, 8.63], [2.315, 10.02, 9.597], [0.191, 7.659, 3.646], [9.735, 1.539, 7.773], [4.889, 3.554, 7.926], [10.223, 4.094, 6.756], [5.392, 5.031, 2.085], [8.33, 8.478, 3.442], [1.355, 1.354, 4.535], [8.951, 6.247, 5.47], [2.779, 8.978, 6.05], [9.871, 2.943, 1.685], [3.755, 10.408, 1.393], [4.042, 0.021, 4.057], [6.509, 10.225, 1.474], [6.912, 4.222, 10.534], [1.095, 6.567, 6.582], [1.072, 10.325, 7.314], [2.446, 7.714, 8.361], [10.22, 5.997, 1.673], [8.31, 1.126, 0.156], [1.83, 3.047, 1.641], [6.255, 3.434, 5.171], [6.806, 6.648, 4.189], [7.093, 2.084, 2.728], [2.48, 7.921, 1.378], [5.011, 8.156, 2.45], [2.764, 2.066, 9.392], [7.675, 8.568, 6.848], [4.257, 2.612, 3.24], [5.178, 9.345, 9.698], [4.77, 2.066, 0.79], [10.242, 10.02, 9.422], [3.897, 5.823, 8.156], [1.514, 5.24, 9.04], [7.174, 5.526, 7.794], [4.089, 2.083, 5.966], [3.873, 10.525, 7.672], [3.063, 7.326, 4.067], [8.944, 2.595, 4.891], [6.311, 0.376, 6.294], [1.645, 2.208, 7.141], [7.97, 4.593, 2.948], [0.774, 7.405, 10.175], [9.542, 0.674, 2.734], [0.872, 0.787, 0.56], [5.077, 6.725, 10.362], [7.639, 6.677, 1.356], [9.73, 9.01, 1.086], [1.289, 9.958, 2.683], [3.84, 4.443, 10.178]], "Zr": [[4.964, 6.445, 3.467], [1.116, 9.299, 0.556], [4.106, 3.838, 4.922], [0.365, 4.298, 0.581], [8.849, 6.531, 3.404], [3.029, 6.458, 10.107], [3.274, 6.859, 6.44], [2.864, 0.489, 5.803], [1.53, 6.237, 2.965], [2.836, 3.8, 8.118], [9.449, 9.52, 7.49], [5.71, 5.027, 9.139], [0.912, 1.152, 8.966], [9.315, 7.117, 10.592], [5.243, 0.947, 2.439], [9.243, 3.8, 8.404], [6.002, 2.207, 6.825], [6.945, 6.793, 6.239], [9.9, 9.498, 3.697], [6.098, 8.428, 0.667], [10.43, 1.865, 5.923], [0.826, 1.5, 2.409], [3.201, 9.122, 2.975], [5.97, 9.622, 7.72], [3.733, 3.766, 1.55], [4.076, 0.603, 9.992]]}}, "structure_relaxed_by_dft": {"cubic_cell_side_angstrom": 10.617, "positions_angstrom": {"Al": [[7.069, 4.983, 1.483], [2.562, 9.427, 7.899], [8.57, 1.747, 1.779], [0.798, 6.903, 8.395], [10.552, 5.508, 5.827], [8.809, 9.99, 10.385], [7.481, 1.354, 9.262], [7.61, 3.208, 4.045]], "O": [[10.413, 3.025, 9.554], [9.859, 10.252, 5.494], [9.89, 7.731, 8.134], [9.509, 5.377, 9.929], [3.272, 4.93, 3.397], [7.626, 2.692, 8.146], [5.783, 1.192, 8.915], [2.736, 4.563, 6.203], [5.262, 7.83, 6.996], [2.11, 5.431, 1.147], [4.857, 5.792, 5.465], [7.871, 8.452, 10.223], [0.429, 5.013, 4.216], [7.882, 10.344, 8.689], [2.345, 10.107, 9.578], [0.186, 7.622, 3.662], [9.734, 1.186, 7.66], [4.893, 3.598, 7.94], [10.068, 4.152, 6.846], [5.404, 5.028, 2.068], [8.348, 8.461, 3.4], [1.4, 1.35, 4.556], [8.959, 6.256, 5.499], [2.87, 8.913, 6.086], [9.882, 2.956, 1.674], [3.786, 10.468, 1.361], [4.065, 10.561, 4.022], [6.508, 10.247, 1.499], [6.995, 4.282, 10.495], [1.122, 6.52, 6.641], [1.278, 10.482, 7.245], [2.431, 7.758, 8.415], [10.233, 5.953, 1.748], [8.337, 1.093, 0.157], [1.811, 3.064, 1.608], [6.264, 3.397, 5.203], [6.801, 6.673, 4.225], [7.118, 2.079, 2.726], [2.608, 8.015, 1.186], [5.047, 8.134, 2.451], [2.755, 2.101, 9.382], [7.689, 8.589, 6.824], [4.245, 2.595, 3.268], [5.216, 9.392, 9.734], [4.776, 2.102, 0.796], [10.321, 10.029, 9.425], [3.862, 5.845, 8.201], [1.49, 5.258, 9.122], [7.254, 5.489, 7.853], [4.043, 2.055, 6.021], [3.978, 10.508, 7.67], [3.037, 7.332, 3.988], [8.988, 2.581, 4.879], [6.336, 0.364, 6.323], [1.446, 2.444, 7.253], [7.954, 4.58, 2.977], [0.743, 7.442, 10.223], [9.585, 0.685, 2.729], [0.881, 0.843, 0.546], [5.089, 6.764, 10.374], [7.64, 6.669, 1.415], [9.787, 9.093, 1.108], [1.322, 9.967, 2.635], [3.857, 4.477, 10.23]], "Zr": [[4.959, 6.428, 3.472], [1.142, 9.383, 0.481], [4.114, 3.819, 4.962], [0.336, 4.27, 0.517], [8.832, 6.517, 3.449], [2.995, 6.511, 10.183], [3.278, 6.85, 6.484], [2.925, 0.395, 5.738], [1.486, 6.151, 3.035], [2.798, 3.84, 8.153], [9.465, 9.589, 7.421], [5.647, 5.079, 9.187], [0.852, 1.222, 8.953], [9.351, 7.168, 0.173], [5.262, 0.961, 2.439], [8.968, 4.137, 8.442], [5.98, 2.184, 6.881], [6.97, 6.806, 6.257], [9.939, 9.48, 3.621], [6.119, 8.454, 0.677], [10.466, 1.878, 5.956], [0.833, 1.514, 2.424], [3.228, 9.1, 2.861], [5.994, 9.612, 7.75], [3.721, 3.77, 1.571], [4.102, 0.645, 9.987]]}}, "run_times": ["melt and quench on the learned potential PET-MAD-S 1.6 (with VASP's single points, to correct its pressure), 6 runs (98 atoms): 3,618 to 10,490 s each on 4 vCPUs (AMD EPYC, Intel Xeon).", "r²SCAN+rVV10 relaxation in VASP, 6 runs (98 atoms): 226 to 1,088 s each on 16 vCPUs (AMD EPYC, Intel Xeon).", "r²SCAN response to a field in VASP, 4 runs (98 atoms): 943 to 1,589 s each on 16 vCPUs (AMD EPYC, Intel Xeon).", "r²SCAN+rVV10 force constants in VASP, 4 runs (98 atoms): 369 to 533 s each on 16 vCPUs (Intel Xeon).", "r²SCAN+rVV10 elastic constants in VASP, 6 runs (98 atoms): 592 to 1,111 s each on 16 vCPUs (AMD EPYC, Intel Xeon).", "HSE06 levels in VASP, 4 runs (98 atoms): 139 to 273 s each on 16 vCPUs (AMD EPYC, Intel Xeon).", "r²SCAN optical spectrum in VASP, 4 runs (98 atoms): 557 to 1,807 s each on 16 vCPUs (AMD EPYC, Intel Xeon)."]}